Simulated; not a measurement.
{"material": "amorphous Al₀.₆Nb₀.₄O₁.₉ on 4H-SiC", "family": "amorphous insulators on GaN and silicon carbide", "design": {"channel": "4H-SiC", "host": "Al", "guest": "Nb", "share": 0.4, "nitrogen": 0}, "what": "one periodic stack of amorphous Al₀.₆Nb₀.₄O₁.₉ and 4H-SiC(0001), with two interfaces", "formula": "Al22Nb14C120H24O80Si120", "method": "Quenched from the melt with the learned potential PET-MAD, and partly relaxed in r²SCAN with the channel's inner planes held. The barriers use this stack's line-up, HSE06 edges for the channel, and dielectric-dependent PBE0 edges for the vibrating glass. The channel is two mirrored halves, whose backs are capped with hydrogen and face each other across a gap.", "check_against_measurements": {"summary": "Barriers for holes were compared with 18 photoemission values from three groups, mostly of simple oxides on GaN. A change of insulator within one group's values was 0.63 eV off, against 1.03 eV for predicting no change, but among the metal oxides alone it was hardly better than predicting no change. Barriers for electrons failed the same check (1.6 eV off, no better than no change), and oxynitrides, the interface's own dipole and the other properties are unchecked.", "properties": {"barrier for holes": {"bar": "missed, with an error in a change of 0.63 eV, where 0.5 was allowed and predicting no change gives 1.03", "least_change_taken_as_resolved": "0.65 eV"}}, "failed": {"barrier for electrons": "an error in a change of 1.63 eV, against a bar of 0.50 and 1.60 for predicting no change"}}, "known_limit": "Against 12 measured cases on GaN and SiC, ten of this method's conduction edges were within about 0.8 eV, as often high as low. MgO's was about 3 eV too low, and that of an oxide of Al and Ti 1.5 eV too high. So a change in the barrier for electrons between insulators was no better than predicting none.", "caveats": ["By our own rule, a cell is partly crystallised if its cations' strongest Bragg peak is over half a perfect crystal's. Glassy ones have 0.15 to 0.4 of it, and some lie between.", "The hybrid's gaps of these glasses can miss those of real films by about 2 eV either way. Silica's is 9.9 eV against a measured 8.9 (Afanas'ev and Stesmans, 2000), and MgO's barriers on GaN are 2.3 eV for holes and 0.1 for electrons, against a measured 1.2 and 2.8 (Supardan and colleagues, 2019)."], "against_photoemission": "This very pair wasn't compared. In the check's Al₂O₃ on 4H-SiC, the insulator's conduction edge over the channel's valence edge is 0.82 eV below one group's measured value, and the barrier for holes is 0.71 eV above one group's measured value. This design may miss by another amount.", "quench_ps": 14.1, "partly_crystallised": false, "strongest_bragg_peak_of_the_cations": 0.366, "barriers_ev": {"electrons": 0.134, "holes": 3.014}, "r2scan_gap_at_one_k_point_ev": 1.383, "largest_force_left_ev_angstrom": 0.076, "structure_from_learned_potential": {"lattice_angstrom": [[9.228, 5.328, 0.0], [-9.228, 5.328, 0.0], [0.0, 0.0, 44.937]], "sites_fractional": [["Si", 0.0015, 0.5051, 0.6091], ["Si", 0.165, 0.837, 0.6093], ["Si", 0.0025, 0.0045, 0.6089], ["Si", 0.1683, 0.3337, 0.611], ["Si", 0.33, 0.6704, 0.6096], ["Si", 0.331, 0.1665, 0.6111], ["Si", 0.503, 0.5058, 0.6106], ["Si", 0.6734, 0.8351, 0.6093], ["Si", 0.505, 0.0021, 0.6108], ["Si", 0.6736, 0.3349, 0.6104], ["Si", 0.8328, 0.6659, 0.6105], ["Si", 0.8345, 0.1662, 0.6105], ["C", 0.1665, 0.6696, 0.5947], ["C", 0.3373, 0.0021, 0.5967], ["C", 0.1685, 0.1691, 0.5949], ["C", 0.334, 0.5035, 0.597], ["C", 0.5024, 0.8341, 0.5968], ["C", 0.5029, 0.3356, 0.5981], ["C", 0.6687, 0.6679, 0.5954], ["C", 0.8352, 0.0029, 0.5952], ["C", 0.6684, 0.1671, 0.5961], ["C", 0.8344, 0.5015, 0.5952], ["C", 0.9977, 0.8348, 0.5958], ["C", 0.0006, 0.3353, 0.5971], ["Si", 0.1665, 0.667, 0.5534], ["Si", 0.3343, 0.0006, 0.5544], ["Si", 0.167, 0.1671, 0.5537], ["Si", 0.3333, 0.5005, 0.5544], ["Si", 0.5002, 0.8334, 0.5542], ["Si", 0.5005, 0.3338, 0.5548], ["Si", 0.6671, 0.6668, 0.5538], ["Si", 0.8337, 0.0006, 0.5536], ["Si", 0.6667, 0.1666, 0.554], ["Si", 0.8333, 0.5002, 0.5537], ["Si", 0.9992, 0.8334, 0.5539], ["Si", 0.9999, 0.3333, 0.5544], ["C", 0.1667, 0.5, 0.5399], ["C", 0.3333, 0.8333, 0.5399], ["C", 0.1667, 1.0, 0.5399], ["C", 0.3333, 0.3333, 0.5399], ["C", 0.5, 0.6667, 0.5399], ["C", 0.5, 0.1667, 0.5399], ["C", 0.6667, 0.5, 0.5399], ["C", 0.8333, 0.8333, 0.5399], ["C", 0.6667, 1.0, 0.5399], ["C", 0.8333, 0.3333, 0.5399], ["C", 0.0, 0.6667, 0.5399], ["C", 0.0, 0.1667, 0.5399], ["Si", 0.1667, 0.5, 0.4978], ["Si", 0.3333, 0.8333, 0.4978], ["Si", 0.1667, 1.0, 0.4978], ["Si", 0.3333, 0.3333, 0.4978], ["Si", 0.5, 0.6667, 0.4978], ["Si", 0.5, 0.1667, 0.4978], ["Si", 0.6667, 0.5, 0.4978], ["Si", 0.8333, 0.8333, 0.4978], ["Si", 0.6667, 1.0, 0.4978], ["Si", 0.8333, 0.3333, 0.4978], ["Si", 0.0, 0.6667, 0.4978], ["Si", 0.0, 0.1667, 0.4978], ["C", 0.1667, 0.6667, 0.4837], ["C", 0.3333, 0.0, 0.4837], ["C", 0.1667, 0.1667, 0.4837], ["C", 0.3333, 0.5, 0.4837], ["C", 0.5, 0.8333, 0.4837], ["C", 0.5, 0.3333, 0.4837], ["C", 0.6667, 0.6667, 0.4837], ["C", 0.8333, 0.0, 0.4837], ["C", 0.6667, 0.1667, 0.4837], ["C", 0.8333, 0.5, 0.4837], ["C", 0.0, 0.8333, 0.4837], ["C", 0.0, 0.3333, 0.4837], ["Si", 0.1667, 0.6667, 0.4417], ["Si", 0.3333, 0.0, 0.4417], ["Si", 0.1667, 0.1667, 0.4417], ["Si", 0.3333, 0.5, 0.4417], ["Si", 0.5, 0.8333, 0.4417], ["Si", 0.5, 0.3333, 0.4417], ["Si", 0.6667, 0.6667, 0.4417], ["Si", 0.8333, 0.0, 0.4417], ["Si", 0.6667, 0.1667, 0.4417], ["Si", 0.8333, 0.5, 0.4417], ["Si", 0.0, 0.8333, 0.4417], ["Si", 0.0, 0.3333, 0.4417], ["C", 1.0, 0.5, 0.4279], ["C", 0.1667, 0.8333, 0.4279], ["C", 0.0, 0.0, 0.4279], ["C", 0.1667, 0.3333, 0.4279], ["C", 0.3333, 0.6667, 0.4279], ["C", 0.3333, 0.1667, 0.4279], ["C", 0.5, 0.5, 0.4279], ["C", 0.6667, 0.8333, 0.4279], ["C", 0.5, 1.0, 0.4279], ["C", 0.6667, 0.3333, 0.4279], ["C", 0.8333, 0.6667, 0.4279], ["C", 0.8333, 0.1667, 0.4279], ["Si", 1.0, 0.5, 0.3857], ["Si", 0.1667, 0.8333, 0.3857], ["Si", 0.0, 0.0, 0.3857], ["Si", 0.1667, 0.3333, 0.3857], ["Si", 0.3333, 0.6667, 0.3857], ["Si", 0.3333, 0.1667, 0.3857], ["Si", 0.5, 0.5, 0.3857], ["Si", 0.6667, 0.8333, 0.3857], ["Si", 0.5, 1.0, 0.3857], ["Si", 0.6667, 0.3333, 0.3857], ["Si", 0.8333, 0.6667, 0.3857], ["Si", 0.8333, 0.1667, 0.3857], ["C", 0.1667, 0.6667, 0.3717], ["C", 0.3333, 0.0, 0.3717], ["C", 0.1667, 0.1667, 0.3717], ["C", 0.3333, 0.5, 0.3717], ["C", 0.5, 0.8333, 0.3717], ["C", 0.5, 0.3333, 0.3717], ["C", 0.6667, 0.6667, 0.3717], ["C", 0.8333, 0.0, 0.3717], ["C", 0.6667, 0.1667, 0.3717], ["C", 0.8333, 0.5, 0.3717], ["C", 0.0, 0.8333, 0.3717], ["C", 0.0, 0.3333, 0.3717], ["H", 0.1667, 0.6667, 0.3479], ["H", 0.3333, 0.0, 0.3479], ["H", 0.1667, 0.1667, 0.3479], ["H", 0.3333, 0.5, 0.3479], ["H", 0.5, 0.8333, 0.3479], ["H", 0.5, 0.3333, 0.3479], ["H", 0.6667, 0.6667, 0.3479], ["H", 0.8333, 0.0, 0.3479], ["H", 0.6667, 0.1667, 0.3479], ["H", 0.8333, 0.5, 0.3479], ["H", 0.0, 0.8333, 0.3479], ["H", 0.0, 0.3333, 0.3479], ["Si", 0.9956, 0.5009, 0.0006], ["Si", 0.1626, 0.8351, 0.0001], ["Si", 0.9981, 0.0011, 0.0011], ["Si", 0.1643, 0.3353, 0.0004], ["Si", 0.3381, 0.6671, 0.9973], ["Si", 0.3282, 0.165, 0.9996], ["Si", 0.4979, 0.5017, 0.9988], ["Si", 0.6642, 0.8343, 0.0002], ["Si", 0.4977, 0.004, 0.999], ["Si", 0.6615, 0.3347, 0.9988], ["Si", 0.8302, 0.6669, 0.0016], ["Si", 0.8307, 0.1665, 0.0025], ["C", 0.1671, 0.6676, 0.0121], ["C", 0.3297, 0.9998, 0.0141], ["C", 0.1644, 0.1677, 0.0141], ["C", 0.3329, 0.5005, 0.0136], ["C", 0.4988, 0.8363, 0.0132], ["C", 0.4959, 0.3336, 0.0132], ["C", 0.6636, 0.6671, 0.014], ["C", 0.8313, 0.0001, 0.0149], ["C", 0.6651, 0.1701, 0.0137], ["C", 0.8292, 0.4994, 0.0142], ["C", 0.9967, 0.8338, 0.0148], ["C", 0.997, 0.3352, 0.0149], ["Si", 0.1675, 0.667, 0.0552], ["Si", 0.3327, 0.9997, 0.0558], ["Si", 0.1667, 0.167, 0.056], ["Si", 0.3337, 0.5003, 0.0556], ["Si", 0.4994, 0.8337, 0.0554], ["Si", 0.4991, 0.3334, 0.0555], ["Si", 0.6657, 0.6666, 0.056], ["Si", 0.8329, 0.9997, 0.0565], ["Si", 0.6661, 0.1675, 0.0559], ["Si", 0.8323, 0.4993, 0.0561], ["Si", 0.9996, 0.8336, 0.0564], ["Si", 0.9996, 0.3339, 0.0565], ["C", 0.1667, 0.5, 0.0699], ["C", 0.3333, 0.8333, 0.0699], ["C", 0.1667, 1.0, 0.0699], ["C", 0.3333, 0.3333, 0.0699], ["C", 0.5, 0.6667, 0.0699], ["C", 0.5, 0.1667, 0.0699], ["C", 0.6667, 0.5, 0.0699], ["C", 0.8333, 0.8333, 0.0699], ["C", 0.6667, 1.0, 0.0699], ["C", 0.8333, 0.3333, 0.0699], ["C", 0.0, 0.6667, 0.0699], ["C", 0.0, 0.1667, 0.0699], ["Si", 0.1667, 0.5, 0.1121], ["Si", 0.3333, 0.8333, 0.1121], ["Si", 0.1667, 1.0, 0.1121], ["Si", 0.3333, 0.3333, 0.1121], ["Si", 0.5, 0.6667, 0.1121], ["Si", 0.5, 0.1667, 0.1121], ["Si", 0.6667, 0.5, 0.1121], ["Si", 0.8333, 0.8333, 0.1121], ["Si", 0.6667, 1.0, 0.1121], ["Si", 0.8333, 0.3333, 0.1121], ["Si", 0.0, 0.6667, 0.1121], ["Si", 0.0, 0.1667, 0.1121], ["C", 0.1667, 0.6667, 0.1261], ["C", 0.3333, 0.0, 0.1261], ["C", 0.1667, 0.1667, 0.1261], ["C", 0.3333, 0.5, 0.1261], ["C", 0.5, 0.8333, 0.1261], ["C", 0.5, 0.3333, 0.1261], ["C", 0.6667, 0.6667, 0.1261], ["C", 0.8333, 0.0, 0.1261], ["C", 0.6667, 0.1667, 0.1261], ["C", 0.8333, 0.5, 0.1261], ["C", 0.0, 0.8333, 0.1261], ["C", 0.0, 0.3333, 0.1261], ["Si", 0.1667, 0.6667, 0.1681], ["Si", 0.3333, 0.0, 0.1681], ["Si", 0.1667, 0.1667, 0.1681], ["Si", 0.3333, 0.5, 0.1681], ["Si", 0.5, 0.8333, 0.1681], ["Si", 0.5, 0.3333, 0.1681], ["Si", 0.6667, 0.6667, 0.1681], ["Si", 0.8333, 0.0, 0.1681], ["Si", 0.6667, 0.1667, 0.1681], ["Si", 0.8333, 0.5, 0.1681], ["Si", 0.0, 0.8333, 0.1681], ["Si", 0.0, 0.3333, 0.1681], ["C", 1.0, 0.5, 0.182], ["C", 0.1667, 0.8333, 0.182], ["C", 0.0, 0.0, 0.182], ["C", 0.1667, 0.3333, 0.182], ["C", 0.3333, 0.6667, 0.182], ["C", 0.3333, 0.1667, 0.182], ["C", 0.5, 0.5, 0.182], ["C", 0.6667, 0.8333, 0.182], ["C", 0.5, 1.0, 0.182], ["C", 0.6667, 0.3333, 0.182], ["C", 0.8333, 0.6667, 0.182], ["C", 0.8333, 0.1667, 0.182], ["Si", 1.0, 0.5, 0.2241], ["Si", 0.1667, 0.8333, 0.2241], ["Si", 0.0, 0.0, 0.2241], ["Si", 0.1667, 0.3333, 0.2241], ["Si", 0.3333, 0.6667, 0.2241], ["Si", 0.3333, 0.1667, 0.2241], ["Si", 0.5, 0.5, 0.2241], ["Si", 0.6667, 0.8333, 0.2241], ["Si", 0.5, 1.0, 0.2241], ["Si", 0.6667, 0.3333, 0.2241], ["Si", 0.8333, 0.6667, 0.2241], ["Si", 0.8333, 0.1667, 0.2241], ["C", 0.1667, 0.6667, 0.2382], ["C", 0.3333, 0.0, 0.2382], ["C", 0.1667, 0.1667, 0.2382], ["C", 0.3333, 0.5, 0.2382], ["C", 0.5, 0.8333, 0.2382], ["C", 0.5, 0.3333, 0.2382], ["C", 0.6667, 0.6667, 0.2382], ["C", 0.8333, 0.0, 0.2382], ["C", 0.6667, 0.1667, 0.2382], ["C", 0.8333, 0.5, 0.2382], ["C", 0.0, 0.8333, 0.2382], ["C", 0.0, 0.3333, 0.2382], ["H", 0.1667, 0.6667, 0.262], ["H", 0.3333, 0.0, 0.262], ["H", 0.1667, 0.1667, 0.262], ["H", 0.3333, 0.5, 0.262], ["H", 0.5, 0.8333, 0.262], ["H", 0.5, 0.3333, 0.262], ["H", 0.6667, 0.6667, 0.262], ["H", 0.8333, 0.0, 0.262], ["H", 0.6667, 0.1667, 0.262], ["H", 0.8333, 0.5, 0.262], ["H", 0.0, 0.8333, 0.262], ["H", 0.0, 0.3333, 0.262], ["Al", 0.5009, 0.1592, 0.9383], ["Nb", 0.0832, 0.2602, 0.7806], ["O", 0.6811, 0.8465, 0.9639], ["Nb", 0.3132, 0.8863, 0.7322], ["O", 0.8413, 0.9799, 0.7479], ["O", 0.4566, 0.1829, 0.8559], ["O", 0.2606, 0.3378, 0.7525], ["O", 0.1343, 0.6704, 0.9169], ["O", 0.4883, 0.5247, 0.7097], ["Nb", 0.5134, 0.3285, 0.7039], ["O", 0.016, 0.6228, 0.6951], ["O", 0.8901, 0.1848, 0.7916], ["O", 0.6066, 0.462, 0.8577], ["O", 0.5213, 0.7519, 0.6889], ["O", 0.0321, 0.3873, 0.7579], ["O", 0.3003, 0.8267, 0.6912], ["Al", 0.4593, 0.318, 0.8796], ["O", 0.8212, 0.149, 0.6473], ["O", 0.8869, 0.8547, 0.8053], ["O", 0.3055, 0.4761, 0.9146], ["Al", 0.0219, 0.6939, 0.7663], ["O", 0.1732, 0.3048, 0.8165], ["O", 0.1853, 0.7156, 0.7507], ["O", 0.8185, 0.001, 0.9101], ["Nb", 0.9777, 0.6841, 0.9347], ["O", 0.4936, 0.9135, 0.7381], ["O", 0.5019, 0.0288, 0.9639], ["O", 0.6092, 0.6067, 0.9107], ["O", 0.0021, 0.1316, 0.8641], ["O", 0.3076, 0.2739, 0.6962], ["Nb", 0.9797, 0.8044, 0.8329], ["O", 0.3007, 0.0421, 0.7459], ["Nb", 0.1569, 0.347, 0.8925], ["O", 0.3101, 0.1596, 0.6466], ["Al", 0.9479, 0.9256, 0.7676], ["O", 0.9814, 0.4874, 0.9634], ["O", 0.507, 0.3114, 0.9161], ["O", 0.9829, 0.8102, 0.7491], ["O", 0.9741, 0.4485, 0.8147], ["O", 0.0274, 0.1279, 0.6941], ["Al", 0.4481, 0.8381, 0.6693], ["O", 0.862, 0.8129, 0.8697], ["O", 0.4084, 0.9728, 0.8145], ["O", 0.0563, 0.7368, 0.8047], ["O", 0.821, 0.3205, 0.8683], ["Nb", 0.0004, 0.4647, 0.7185], ["O", 0.0115, 0.8556, 0.9174], ["Al", 0.5873, 0.0238, 0.8189], ["O", 0.1442, 0.3366, 0.9649], ["Nb", 0.6943, 0.0238, 0.7516], ["O", 0.8303, 0.6535, 0.965], ["O", 0.1118, 0.0952, 0.7755], ["O", 0.8183, 0.6428, 0.6466], ["O", 0.733, 0.2136, 0.7516], ["Nb", 0.7618, 0.143, 0.8865], ["O", 0.2922, 0.3013, 0.868], ["O", 0.4976, 0.3115, 0.7437], ["Al", 0.9683, 0.4785, 0.8533], ["Nb", 0.8526, 0.0016, 0.6779], ["Al", 0.3306, 0.003, 0.8442], ["O", 0.3177, 0.1523, 0.9632], ["O", 0.7071, 0.3339, 0.6467], ["Nb", 0.6241, 0.6576, 0.6795], ["O", 0.6942, 0.8383, 0.6456], ["O", 0.7338, 0.4639, 0.7982], ["O", 0.1714, 0.3251, 0.6466], ["O", 0.3631, 0.6648, 0.9621], ["O", 0.2871, 0.8576, 0.8686], ["O", 0.0045, 0.5296, 0.6456], ["O", 0.9927, 0.0023, 0.9641], ["O", 0.8025, 0.82, 0.6943], ["O", 0.9732, 0.2902, 0.9131], ["Al", 0.1576, 0.1757, 0.8431], ["O", 0.1539, 0.8318, 0.6448], ["Al", 0.7441, 0.6205, 0.8814], ["O", 0.4555, 0.7772, 0.9105], ["O", 0.7217, 0.0501, 0.6977], ["Al", 0.9607, 0.9876, 0.8915], ["Al", 0.1753, 0.1821, 0.6659], ["O", 0.1729, 0.4728, 0.7071], ["Al", 0.1511, 0.6942, 0.6652], ["O", 0.5126, 0.5159, 0.962], ["Al", 0.6967, 0.1792, 0.6727], ["Al", 0.4641, 0.6312, 0.9324], ["Nb", 0.8465, 0.3571, 0.7842], ["Al", 0.1691, 0.0273, 0.9385], ["O", 0.3276, 0.0077, 0.9208], ["O", 0.8512, 0.3452, 0.6933], ["O", 0.6701, 0.2178, 0.8117], ["Nb", 0.5802, 0.3335, 0.8208], ["O", 0.0069, 0.0234, 0.6453], ["O", 0.8078, 0.5516, 0.9129], ["O", 0.5273, 0.0018, 0.6482], ["O", 0.1568, 0.0022, 0.8408], ["O", 0.4114, 0.2654, 0.7994], ["O", 0.1225, 0.1217, 0.9118], ["Al", 0.3236, 0.2075, 0.7628], ["Al", 0.9926, 0.3352, 0.9504], ["O", 0.8455, 0.1636, 0.965], ["O", 0.6539, 0.0242, 0.8552], ["Al", 0.6265, 0.4775, 0.9365], ["O", 0.5531, 0.185, 0.6937], ["O", 0.6433, 0.3371, 0.962], ["Nb", 0.318, 0.8304, 0.9075], ["O", 0.1372, 0.8383, 0.9639], ["O", 0.5151, 0.5302, 0.6468], ["O", 0.1185, 0.4655, 0.8683], ["O", 0.6329, 0.9505, 0.789], ["O", 0.9146, 0.6173, 0.8557], ["Al", 0.2988, 0.4169, 0.7162], ["O", 0.6945, 0.4981, 0.6922], ["Al", 0.8386, 0.5062, 0.6678], ["O", 0.6298, 0.1372, 0.9124], ["O", 0.9024, 0.5141, 0.7533], ["O", 0.3138, 0.6926, 0.6463], ["Al", 0.8306, 0.9976, 0.9486]]}, "structure_after_r2scan": {"lattice_angstrom": [[9.228, 5.328, 0.0], [-9.228, 5.328, 0.0], [0.0, 0.0, 44.937]], "sites_fractional": [["Si", 0.0029, 0.5037, 0.6087], ["Si", 0.1662, 0.8358, 0.6094], ["Si", 0.0034, 0.0029, 0.6085], ["Si", 0.1695, 0.3322, 0.6109], ["Si", 0.3313, 0.6687, 0.6092], ["Si", 0.3323, 0.1651, 0.6109], ["Si", 0.5038, 0.5035, 0.6103], ["Si", 0.674, 0.8332, 0.609], ["Si", 0.5058, 0.0003, 0.6104], ["Si", 0.6744, 0.3326, 0.61], ["Si", 0.8332, 0.6638, 0.6102], ["Si", 0.8359, 0.1647, 0.61], ["C", 0.1677, 0.6687, 0.5948], ["C", 0.3379, 0.0008, 0.5968], ["C", 0.1695, 0.1678, 0.5948], ["C", 0.3349, 0.502, 0.597], ["C", 0.5033, 0.8326, 0.5966], ["C", 0.5039, 0.3339, 0.598], ["C", 0.6693, 0.6662, 0.5953], ["C", 0.836, 0.001, 0.5951], ["C", 0.6692, 0.1655, 0.5959], ["C", 0.8354, 0.4999, 0.5952], ["C", 0.9988, 0.8332, 0.596], ["C", 0.0021, 0.3343, 0.597], ["Si", 0.1667, 0.6669, 0.5534], ["Si", 0.3343, 0.0003, 0.5544], ["Si", 0.1672, 0.1669, 0.5537], ["Si", 0.3334, 0.5002, 0.5543], ["Si", 0.5004, 0.833, 0.5541], ["Si", 0.5007, 0.3334, 0.5547], ["Si", 0.6673, 0.6665, 0.5537], ["Si", 0.8338, 0.0003, 0.5535], ["Si", 0.6668, 0.1663, 0.5539], ["Si", 0.8334, 0.5, 0.5536], ["Si", 0.9993, 0.8331, 0.5539], ["Si", 0.0002, 0.3332, 0.5543], ["C", 0.1667, 0.5, 0.5399], ["C", 0.3333, 0.8333, 0.5399], ["C", 0.1667, 1.0, 0.5399], ["C", 0.3333, 0.3333, 0.5399], ["C", 0.5, 0.6667, 0.5399], ["C", 0.5, 0.1667, 0.5399], ["C", 0.6667, 0.5, 0.5399], ["C", 0.8333, 0.8333, 0.5399], ["C", 0.6667, 1.0, 0.5399], ["C", 0.8333, 0.3333, 0.5399], ["C", 0.0, 0.6667, 0.5399], ["C", 0.0, 0.1667, 0.5399], ["Si", 0.1667, 0.5, 0.4978], ["Si", 0.3333, 0.8333, 0.4978], ["Si", 0.1667, 1.0, 0.4978], ["Si", 0.3333, 0.3333, 0.4978], ["Si", 0.5, 0.6667, 0.4978], ["Si", 0.5, 0.1667, 0.4978], ["Si", 0.6667, 0.5, 0.4978], ["Si", 0.8333, 0.8333, 0.4978], ["Si", 0.6667, 1.0, 0.4978], ["Si", 0.8333, 0.3333, 0.4978], ["Si", 0.0, 0.6667, 0.4978], ["Si", 0.0, 0.1667, 0.4978], ["C", 0.1667, 0.6667, 0.4837], ["C", 0.3333, 0.0, 0.4837], ["C", 0.1667, 0.1667, 0.4837], ["C", 0.3333, 0.5, 0.4837], ["C", 0.5, 0.8333, 0.4837], ["C", 0.5, 0.3333, 0.4837], ["C", 0.6667, 0.6667, 0.4837], ["C", 0.8333, 0.0, 0.4837], ["C", 0.6667, 0.1667, 0.4837], ["C", 0.8333, 0.5, 0.4837], ["C", 0.0, 0.8333, 0.4837], ["C", 0.0, 0.3333, 0.4837], ["Si", 0.1667, 0.6667, 0.4417], ["Si", 0.3333, 0.0, 0.4417], ["Si", 0.1667, 0.1667, 0.4417], ["Si", 0.3333, 0.5, 0.4417], ["Si", 0.5, 0.8333, 0.4417], ["Si", 0.5, 0.3333, 0.4417], ["Si", 0.6667, 0.6667, 0.4417], ["Si", 0.8333, 0.0, 0.4417], ["Si", 0.6667, 0.1667, 0.4417], ["Si", 0.8333, 0.5, 0.4417], ["Si", 0.0, 0.8333, 0.4417], ["Si", 0.0, 0.3333, 0.4417], ["C", 1.0, 0.5, 0.4279], ["C", 0.1667, 0.8333, 0.4279], ["C", 0.0, 0.0, 0.4279], ["C", 0.1667, 0.3333, 0.4279], ["C", 0.3333, 0.6667, 0.4279], ["C", 0.3333, 0.1667, 0.4279], ["C", 0.5, 0.5, 0.4279], ["C", 0.6667, 0.8333, 0.4279], ["C", 0.5, 1.0, 0.4279], ["C", 0.6667, 0.3333, 0.4279], ["C", 0.8333, 0.6667, 0.4279], ["C", 0.8333, 0.1667, 0.4279], ["Si", 1.0, 0.5, 0.3857], ["Si", 0.1667, 0.8333, 0.3857], ["Si", 0.0, 0.0, 0.3857], ["Si", 0.1667, 0.3333, 0.3857], ["Si", 0.3333, 0.6667, 0.3857], ["Si", 0.3333, 0.1667, 0.3857], ["Si", 0.5, 0.5, 0.3857], ["Si", 0.6667, 0.8333, 0.3857], ["Si", 0.5, 1.0, 0.3857], ["Si", 0.6667, 0.3333, 0.3857], ["Si", 0.8333, 0.6667, 0.3857], ["Si", 0.8333, 0.1667, 0.3857], ["C", 0.1667, 0.6667, 0.3717], ["C", 0.3333, 0.0, 0.3717], ["C", 0.1667, 0.1667, 0.3717], ["C", 0.3333, 0.5, 0.3717], ["C", 0.5, 0.8333, 0.3717], ["C", 0.5, 0.3333, 0.3717], ["C", 0.6667, 0.6667, 0.3717], ["C", 0.8333, 0.0, 0.3717], ["C", 0.6667, 0.1667, 0.3717], ["C", 0.8333, 0.5, 0.3717], ["C", 0.0, 0.8333, 0.3717], ["C", 0.0, 0.3333, 0.3717], ["H", 0.1667, 0.6667, 0.3479], ["H", 0.3333, 0.0, 0.3479], ["H", 0.1667, 0.1667, 0.3479], ["H", 0.3333, 0.5, 0.3479], ["H", 0.5, 0.8333, 0.3479], ["H", 0.5, 0.3333, 0.3479], ["H", 0.6667, 0.6667, 0.3479], ["H", 0.8333, 0.0, 0.3479], ["H", 0.6667, 0.1667, 0.3479], ["H", 0.8333, 0.5, 0.3479], ["H", 0.0, 0.8333, 0.3479], ["H", 0.0, 0.3333, 0.3479], ["Si", 0.9951, 0.4989, 0.0005], ["Si", 0.1626, 0.8337, 0.0001], ["Si", 0.9983, 0.9992, 0.0012], ["Si", 0.1641, 0.3335, 0.0003], ["Si", 0.3369, 0.6653, 0.9976], ["Si", 0.3287, 0.1638, 0.9998], ["Si", 0.4977, 0.4997, 0.9995], ["Si", 0.664, 0.8323, 0.0003], ["Si", 0.4973, 0.0011, 0.999], ["Si", 0.6616, 0.3326, 0.9993], ["Si", 0.8296, 0.6644, 0.0013], ["Si", 0.8301, 0.164, 0.0024], ["C", 0.1663, 0.6661, 0.0118], ["C", 0.3298, 0.9982, 0.014], ["C", 0.1645, 0.1664, 0.014], ["C", 0.3322, 0.4988, 0.0137], ["C", 0.4983, 0.8342, 0.0132], ["C", 0.4961, 0.332, 0.0134], ["C", 0.6639, 0.6656, 0.014], ["C", 0.8314, 0.9984, 0.0148], ["C", 0.6647, 0.1676, 0.0136], ["C", 0.8293, 0.4979, 0.0141], ["C", 0.9963, 0.8317, 0.0145], ["C", 0.9966, 0.3334, 0.0146], ["Si", 0.1673, 0.6667, 0.0552], ["Si", 0.3326, 0.9993, 0.0558], ["Si", 0.1667, 0.1667, 0.056], ["Si", 0.3335, 0.4999, 0.0557], ["Si", 0.4994, 0.8334, 0.0554], ["Si", 0.499, 0.333, 0.0557], ["Si", 0.6659, 0.6664, 0.056], ["Si", 0.8329, 0.9994, 0.0565], ["Si", 0.6661, 0.1671, 0.0559], ["Si", 0.8323, 0.499, 0.0562], ["Si", 0.9994, 0.8331, 0.0563], ["Si", 0.9994, 0.3336, 0.0564], ["C", 0.1667, 0.5, 0.0699], ["C", 0.3333, 0.8333, 0.0699], ["C", 0.1667, 1.0, 0.0699], ["C", 0.3333, 0.3333, 0.0699], ["C", 0.5, 0.6667, 0.0699], ["C", 0.5, 0.1667, 0.0699], ["C", 0.6667, 0.5, 0.0699], ["C", 0.8333, 0.8333, 0.0699], ["C", 0.6667, 1.0, 0.0699], ["C", 0.8333, 0.3333, 0.0699], ["C", 0.0, 0.6667, 0.0699], ["C", 0.0, 0.1667, 0.0699], ["Si", 0.1667, 0.5, 0.1121], ["Si", 0.3333, 0.8333, 0.1121], ["Si", 0.1667, 1.0, 0.1121], ["Si", 0.3333, 0.3333, 0.1121], ["Si", 0.5, 0.6667, 0.1121], ["Si", 0.5, 0.1667, 0.1121], ["Si", 0.6667, 0.5, 0.1121], ["Si", 0.8333, 0.8333, 0.1121], ["Si", 0.6667, 1.0, 0.1121], ["Si", 0.8333, 0.3333, 0.1121], ["Si", 0.0, 0.6667, 0.1121], ["Si", 0.0, 0.1667, 0.1121], ["C", 0.1667, 0.6667, 0.1261], ["C", 0.3333, 0.0, 0.1261], ["C", 0.1667, 0.1667, 0.1261], ["C", 0.3333, 0.5, 0.1261], ["C", 0.5, 0.8333, 0.1261], ["C", 0.5, 0.3333, 0.1261], ["C", 0.6667, 0.6667, 0.1261], ["C", 0.8333, 0.0, 0.1261], ["C", 0.6667, 0.1667, 0.1261], ["C", 0.8333, 0.5, 0.1261], ["C", 0.0, 0.8333, 0.1261], ["C", 0.0, 0.3333, 0.1261], ["Si", 0.1667, 0.6667, 0.1681], ["Si", 0.3333, 0.0, 0.1681], ["Si", 0.1667, 0.1667, 0.1681], ["Si", 0.3333, 0.5, 0.1681], ["Si", 0.5, 0.8333, 0.1681], ["Si", 0.5, 0.3333, 0.1681], ["Si", 0.6667, 0.6667, 0.1681], ["Si", 0.8333, 0.0, 0.1681], ["Si", 0.6667, 0.1667, 0.1681], ["Si", 0.8333, 0.5, 0.1681], ["Si", 0.0, 0.8333, 0.1681], ["Si", 0.0, 0.3333, 0.1681], ["C", 1.0, 0.5, 0.182], ["C", 0.1667, 0.8333, 0.182], ["C", 0.0, 0.0, 0.182], ["C", 0.1667, 0.3333, 0.182], ["C", 0.3333, 0.6667, 0.182], ["C", 0.3333, 0.1667, 0.182], ["C", 0.5, 0.5, 0.182], ["C", 0.6667, 0.8333, 0.182], ["C", 0.5, 1.0, 0.182], ["C", 0.6667, 0.3333, 0.182], ["C", 0.8333, 0.6667, 0.182], ["C", 0.8333, 0.1667, 0.182], ["Si", 1.0, 0.5, 0.2241], ["Si", 0.1667, 0.8333, 0.2241], ["Si", 0.0, 0.0, 0.2241], ["Si", 0.1667, 0.3333, 0.2241], ["Si", 0.3333, 0.6667, 0.2241], ["Si", 0.3333, 0.1667, 0.2241], ["Si", 0.5, 0.5, 0.2241], ["Si", 0.6667, 0.8333, 0.2241], ["Si", 0.5, 1.0, 0.2241], ["Si", 0.6667, 0.3333, 0.2241], ["Si", 0.8333, 0.6667, 0.2241], ["Si", 0.8333, 0.1667, 0.2241], ["C", 0.1667, 0.6667, 0.2382], ["C", 0.3333, 0.0, 0.2382], ["C", 0.1667, 0.1667, 0.2382], ["C", 0.3333, 0.5, 0.2382], ["C", 0.5, 0.8333, 0.2382], ["C", 0.5, 0.3333, 0.2382], ["C", 0.6667, 0.6667, 0.2382], ["C", 0.8333, 0.0, 0.2382], ["C", 0.6667, 0.1667, 0.2382], ["C", 0.8333, 0.5, 0.2382], ["C", 0.0, 0.8333, 0.2382], ["C", 0.0, 0.3333, 0.2382], ["H", 0.1667, 0.6667, 0.262], ["H", 0.3333, 0.0, 0.262], ["H", 0.1667, 0.1667, 0.262], ["H", 0.3333, 0.5, 0.262], ["H", 0.5, 0.8333, 0.262], ["H", 0.5, 0.3333, 0.262], ["H", 0.6667, 0.6667, 0.262], ["H", 0.8333, 0.0, 0.262], ["H", 0.6667, 0.1667, 0.262], ["H", 0.8333, 0.5, 0.262], ["H", 0.0, 0.8333, 0.262], ["H", 0.0, 0.3333, 0.262], ["Al", 0.5042, 0.1577, 0.9388], ["Nb", 0.0952, 0.2551, 0.7802], ["O", 0.6806, 0.8428, 0.964], ["Nb", 0.3323, 0.8819, 0.7324], ["O", 0.8345, 0.945, 0.7479], ["O", 0.472, 0.1773, 0.8563], ["O", 0.2712, 0.3318, 0.753], ["O", 0.1368, 0.6658, 0.9171], ["O", 0.4954, 0.517, 0.7096], ["Nb", 0.5183, 0.3217, 0.7031], ["O", 0.0271, 0.6195, 0.6953], ["O", 0.8943, 0.155, 0.7868], ["O", 0.6159, 0.4591, 0.8585], ["O", 0.5212, 0.7404, 0.6887], ["O", 0.0382, 0.3765, 0.7568], ["O", 0.3136, 0.8288, 0.6911], ["Al", 0.4691, 0.3106, 0.8795], ["O", 0.8252, 0.1469, 0.6467], ["O", 0.9013, 0.8356, 0.8052], ["O", 0.3106, 0.4665, 0.9156], ["Al", 0.0402, 0.689, 0.7646], ["O", 0.1792, 0.286, 0.8167], ["O", 0.2008, 0.706, 0.7489], ["O", 0.8223, 0.9914, 0.9103], ["Nb", 0.9789, 0.6778, 0.9343], ["O", 0.511, 0.908, 0.7405], ["O", 0.5005, 0.0217, 0.9635], ["O", 0.6082, 0.6049, 0.9123], ["O", 0.0062, 0.1122, 0.8642], ["O", 0.3104, 0.2652, 0.6966], ["Nb", 0.9988, 0.786, 0.8324], ["O", 0.3135, 0.032, 0.7471], ["Nb", 0.1644, 0.3263, 0.8948], ["O", 0.3125, 0.1582, 0.6464], ["Al", 0.9578, 0.9113, 0.7677], ["O", 0.9804, 0.4847, 0.963], ["O", 0.5144, 0.3111, 0.9164], ["O", 0.0016, 0.8056, 0.7478], ["O", 0.9843, 0.4161, 0.8133], ["O", 0.0298, 0.1236, 0.694], ["Al", 0.4581, 0.835, 0.6686], ["O", 0.8636, 0.7936, 0.8692], ["O", 0.4171, 0.9595, 0.8165], ["O", 0.079, 0.7319, 0.8027], ["O", 0.8314, 0.311, 0.8676], ["Nb", 0.0105, 0.4593, 0.7174], ["O", 0.0154, 0.8515, 0.9169], ["Al", 0.5952, 0.0118, 0.8212], ["O", 0.1439, 0.3342, 0.9647], ["Nb", 0.7093, 0.0103, 0.7563], ["O", 0.8278, 0.6472, 0.9644], ["O", 0.1179, 0.0866, 0.7737], ["O", 0.8176, 0.6384, 0.6465], ["O", 0.7401, 0.2024, 0.7522], ["Nb", 0.7693, 0.138, 0.8879], ["O", 0.2988, 0.2851, 0.8687], ["O", 0.5045, 0.304, 0.7429], ["Al", 0.9871, 0.4581, 0.8517], ["Nb", 0.8553, 0.9965, 0.6773], ["Al", 0.343, 0.9952, 0.846], ["O", 0.3201, 0.1506, 0.9633], ["O", 0.7104, 0.3305, 0.6463], ["Nb", 0.6286, 0.6515, 0.6789], ["O", 0.6937, 0.8348, 0.6454], ["O", 0.7469, 0.4534, 0.7986], ["O", 0.1733, 0.3223, 0.6466], ["O", 0.3586, 0.6618, 0.9621], ["O", 0.3043, 0.8542, 0.8714], ["O", 0.0074, 0.5296, 0.6454], ["O", 0.9932, 0.9983, 0.9641], ["O", 0.8067, 0.8136, 0.6933], ["O", 0.9758, 0.2812, 0.9134], ["Al", 0.1625, 0.1599, 0.8437], ["O", 0.156, 0.8299, 0.645], ["Al", 0.7304, 0.6185, 0.8831], ["O", 0.4635, 0.7744, 0.9119], ["O", 0.7234, 0.0426, 0.6961], ["Al", 0.9613, 0.9709, 0.8916], ["Al", 0.1771, 0.1791, 0.6657], ["O", 0.1807, 0.4637, 0.7066], ["Al", 0.1583, 0.6943, 0.665], ["O", 0.5119, 0.5122, 0.9626], ["Al", 0.7003, 0.1733, 0.6717], ["Al", 0.4629, 0.625, 0.9339], ["Nb", 0.8519, 0.3459, 0.7825], ["Al", 0.1721, 0.0209, 0.9393], ["O", 0.3321, 0.009, 0.9207], ["O", 0.8574, 0.3408, 0.693], ["O", 0.6779, 0.205, 0.8118], ["Nb", 0.5924, 0.3235, 0.8211], ["O", 0.0084, 0.0207, 0.645], ["O", 0.8109, 0.5526, 0.9118], ["O", 0.5313, 0.9992, 0.6476], ["O", 0.1698, 0.9907, 0.8416], ["O", 0.4271, 0.2551, 0.799], ["O", 0.1249, 0.117, 0.9125], ["Al", 0.3336, 0.1982, 0.7624], ["Al", 0.9918, 0.331, 0.9504], ["O", 0.8451, 0.1594, 0.9648], ["O", 0.6641, 0.0156, 0.857], ["Al", 0.6295, 0.4755, 0.938], ["O", 0.5574, 0.178, 0.6931], ["O", 0.6449, 0.334, 0.9623], ["Nb", 0.3258, 0.8273, 0.9106], ["O", 0.1392, 0.8374, 0.9634], ["O", 0.5164, 0.5243, 0.6467], ["O", 0.1289, 0.4375, 0.8678], ["O", 0.6412, 0.9311, 0.7927], ["O", 0.9592, 0.611, 0.8533], ["Al", 0.3074, 0.4104, 0.7164], ["O", 0.7002, 0.4921, 0.6919], ["Al", 0.8418, 0.5017, 0.6669], ["O", 0.6362, 0.1356, 0.9131], ["O", 0.9141, 0.5084, 0.7531], ["O", 0.3177, 0.6912, 0.6461], ["Al", 0.8315, 0.9927, 0.949]]}, "definitions": "The barrier for holes is the channel's valence edge less the insulator's, and that for electrons is the insulator's conduction edge less the channel's. By our own rule, the glass's valence edge passes over one filled level for every 20 anions, which in oxides usually puts it 0.2 to 0.7 eV under the highest, and with nitrogen can put it further. Its conduction edge passes over up to as many empty levels that are spread over fewer than ten atoms.", "run_times": ["r²SCAN and HSE06 on the channel's crystal (8 atoms): 8 s on 16 vCPUs (Intel Xeon).", "melt, quench and vibrations of the glass with PET-MAD, 6 runs (110 atoms): 2,192 to 2,591 s each on 4 vCPUs (AMD EPYC).", "r²SCAN relaxation of the glass in the DFT code, 6 runs (110 atoms): 240 to 604 s each on 16 vCPUs (AMD EPYC, Intel Xeon).", "levels of the glass in the DFT code, once with HSE06 and twice with dielectric-dependent PBE0, 6 runs (110 atoms): 267 to 481 s each on 16 vCPUs (AMD EPYC, Intel Xeon).", "melt and quench of the insulator on the channel with PET-MAD, 10 runs (284 atoms): 1,084 to 2,249 s each on 16 vCPUs (AMD EPYC).", "r²SCAN relaxation of the stack in the DFT code, 10 runs (380 atoms): 243 to 581 s each on 16 vCPUs (Intel Xeon)."]}